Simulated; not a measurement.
{"series": "Knocking Si, kicked with one shared ligand, off Si₀.₅Ge₀.₅(100)-(2×1), with one H on each dimer atom, along the normal, after a modification (added O)", "what_changes": "the coverage, and with it the site", "about": "These values are gathered from the members' own records, and the series may have further members that aren't given here. A pair of members is compared in the methods that have both. The methods disagree on it if two put it in opposite orders, each by more than any stated margin, and it's otherwise too close to tell if one is within that margin. Signs are counted likewise. A percentage is null where the mean size is within the margin. Agreement between methods doesn't show that they're right.", "quantities": [{"quantity": "the least kick that takes it off, in eV", "methods_and_checks": ["Molecular dynamics in r²SCAN in VASP, on few k-points, with each threshold found to within 3%. Where surfaces are compared, each has one site, chosen for its few bonds to the host, and beside a foreign atom if any is. It needn't be the easiest site. A group's atoms all get the same velocity, and the threshold for a recoil of just one of them could be quite different. A sample was searched again in other functionals. Three thresholds in r²SCAN were checked against electron-beam damage. A threshold's largest part is the energy to free an atom, which was checked by 24 elements' cohesive energies, without zero-point or spin–orbit terms. In r²SCAN those are a mean of 0.36 eV (6%) off, and the differences between elements 0.51 eV (25%), of which 94% have the right sign. The three thresholds meet the marks that were set beforehand, and those differences miss theirs, of 20%. Neither check has a surface of this sort, so it's unchecked."], "members": [{"member": "1 in the cell, or 0.8 per nm²: SiO from atom 62, with 4 bonds to Ge and Si", "note": "It probably has to squeeze past another atom. Its own record lists doubts.", "r²SCAN": 10.2}, {"member": "4 in the cell, or 3.3 per nm²: SiO from atom 62, with 4 bonds to Ge and Si", "note": "It probably has to squeeze past another atom. Its own record lists doubts.", "r²SCAN": 14.4, "PBEsol": 13.1, "RPBE": 12.2}, {"member": "8 in the cell, or 6.5 per nm²: SiO from atom 63, with 4 bonds to Ge, O and Si", "r²SCAN": 17.3}, {"member": "16 in the cell, or 13.1 per nm²: SiO from atom 61, with 4 bonds to O and Si", "r²SCAN": 21.8}, {"member": "24 in the cell, or 19.6 per nm²: SiO from atom 63, with 4 bonds to Ge, O and Si", "note": "Its own record lists doubts.", "r²SCAN": 15.9}]}, {"quantity": "the frozen removal energy, in eV", "methods_and_checks": ["In VASP, on few k-points. The energy to take the kicked atoms far away with every atom frozen, theirs and the slab's, as single points on the r²SCAN structure. The slab and the free atoms are each neutral, and each the lowest that a few starting spins led to. The other methods start from r²SCAN's electronic states, and only rVV10 has long-range dispersion. Nothing relaxes, so it's more than a desorption energy. It can't be measured."], "members": [{"member": "1 in the cell, or 0.8 per nm²: SiO from atom 62, with 4 bonds to Ge and Si", "note": "Its own record lists doubts.", "r²SCAN": 7.38, "r²SCAN+rVV10": 7.6, "PBEsol": 7.1, "RPBE": 5.9, "HSE06": 7.63}, {"member": "4 in the cell, or 3.3 per nm²: SiO from atom 62, with 4 bonds to Ge and Si", "note": "Its own record lists doubts.", "r²SCAN": 7.76, "r²SCAN+rVV10": 7.99, "PBEsol": 7.52, "RPBE": 6.24, "HSE06": 7.9}, {"member": "8 in the cell, or 6.5 per nm²: SiO from atom 63, with 4 bonds to Ge, O and Si", "r²SCAN": 12.45, "r²SCAN+rVV10": 12.65, "PBEsol": 11.76, "RPBE": 10.23, "HSE06": 12.85}, {"member": "16 in the cell, or 13.1 per nm²: SiO from atom 61, with 4 bonds to O and Si", "r²SCAN": 15.78, "r²SCAN+rVV10": 15.98, "PBEsol": 15.08, "RPBE": 13.22, "HSE06": 16.39}, {"member": "24 in the cell, or 19.6 per nm²: SiO from atom 63, with 4 bonds to Ge, O and Si", "note": "Its own record lists doubts.", "r²SCAN": 12.12, "r²SCAN+rVV10": 12.37, "PBEsol": 11.38, "RPBE": 9.81, "HSE06": 12.54}], "agreement": {"margin": 0.1, "all methods": {"on_each_member's_sign": {"agree": 5, "disagree": 0}, "on_each_pair's_order": {"agree": 10, "disagree": 0}}, "r²SCAN+rVV10 against r²SCAN": {"on_each_member's_sign": {"agree": 5, "disagree": 0}, "on_each_pair's_order": {"agree": 10, "disagree": 0}, "mean_difference": 0.22, "mean_absolute_difference_as_percent_of_the_mean_size": 2.0, "mean_absolute_difference_in_changes_between_members_as_percent_of_their_mean_size": 0.6}, "PBEsol against r²SCAN": {"on_each_member's_sign": {"agree": 5, "disagree": 0}, "on_each_pair's_order": {"agree": 10, "disagree": 0}, "mean_difference": -0.53, "mean_absolute_difference_as_percent_of_the_mean_size": 4.8, "mean_absolute_difference_in_changes_between_members_as_percent_of_their_mean_size": 6.6}, "RPBE against r²SCAN": {"on_each_member's_sign": {"agree": 5, "disagree": 0}, "on_each_pair's_order": {"agree": 10, "disagree": 0}, "mean_difference": -2.02, "mean_absolute_difference_as_percent_of_the_mean_size": 18.2, "mean_absolute_difference_in_changes_between_members_as_percent_of_their_mean_size": 13.7}, "HSE06 against r²SCAN": {"on_each_member's_sign": {"agree": 5, "disagree": 0}, "on_each_pair's_order": {"agree": 10, "disagree": 0}, "mean_difference": 0.364, "mean_absolute_difference_as_percent_of_the_mean_size": 3.3, "mean_absolute_difference_in_changes_between_members_as_percent_of_their_mean_size": 5.2}}}]}